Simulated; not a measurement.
{"formula": "TlLaGeS4", "space_group": "P2_1/m", "property": "effective masses", "method": {"name": "r²SCAN+rVV10 without spin–orbit coupling or phonons, as the bare bands' conductivity masses, averaged over each edge's carriers at 300 K", "program": "The DFT code and BoltzTraP2 26.3.1", "known_error": "In our tests against HSE06 with spin–orbit coupling, r²SCAN's mean masses were 8% off for the electrons of 12 semiconductors and 13% off for the holes of nine, which were mostly too light."}, "notes": ["A carrier's mass is the harmonic mean over directions.", "The distance to the next band is the least at one k-point, among the states within 0.1 eV of the edge.", "Spin–orbit coupling on its heavy atoms can change the masses markedly.", "Coordinates of k are in the reciprocal axes of the conventional cell.", "The remaining notes are on the crystal's structure and ground state.", "The gap in r²SCAN+rVV10 is typically 20 to 30% too narrow, by our tests."], "structure": {"cell": {"a": 6.663, "b": 6.61, "c": 8.598, "beta": 107.6}, "sites": [["Tl", "2e", 0.2347, 0.25, 0.4331], ["La", "2e", 0.2623, 0.25, 0.9426], ["Ge", "2e", 0.713, 0.25, 0.8089], ["S", "2e", 0.9032, 0.25, 0.0716], ["S", "2e", 0.909, 0.25, 0.6462], ["S", "4f", 0.5054, 0.0092, 0.2285]], "relaxed_in": "r²SCAN+rVV10", "starting_structure": "a calculated one from the Alexandria database"}, "values": {"electron_mass_mₑ": 0.69, "electron_masses_by_direction_mₑ": {"along b": 0.5, "at 9° from [10−1]": 0.64, "at 6° from [101]": 1.2}, "electron_density_of_states_mass_mₑ": 0.74, "effective_density_of_conduction_states_at_300_K_per_cm3": 1.6e+19, "conduction_bottom_at": "zone-boundary point k = (0.5, 0, −0.5)", "distance_to_the_next_conduction_band_eV": 0.55, "hole_mass_mₑ": 0.88, "hole_masses_by_direction_mₑ": {"along b": 0.33, "along a": 3.2, "normal to the ab plane": 20}, "hole_density_of_states_mass_mₑ": 2.1, "effective_density_of_valence_states_at_300_K_per_cm3": 7.7e+19, "valence_top_at": "Γ", "distance_to_the_next_valence_band_eV": 0.05}, "ground_state": {"method": "r²SCAN+rVV10", "program": "dft", "energy_above_hull_meV_per_atom": 0, "magnetic_order": "none"}, "run_times": {"this_property": ["r²SCAN+rVV10 single point with band energies, 6 runs (14 atoms, 24 k-points): from 12 s (bands at 53 k-points) to 23 s (bands at 320 k-points) on 16 vCPUs, summing to 94 s.", "BoltzTraP2, band interpolation and Boltzmann transport (14 atoms, 6 bands, 803 irreducible k-points): 27 s on 4 vCPUs (Intel Xeon).", "Together these used 27 vCPU-minutes."]}}